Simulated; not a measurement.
{"formula": "BiSbTe3", "space_group": "P2/m", "property": "point defect", "of": {"defect": "Te vacancy", "site": ["Te", "2n", 0.2762, 0.5, 0.3593]}, "method": {"name": "r²SCAN+rVV10 supercell at one k-point, searched from several starting structures in PBEsol, corrected for its size, and set against HSE06's band edges, with the energies of the states that are stable or nearly so from a larger supercell of 100 atoms", "program": "VASP 6.6.1, with our DFT code for the band edges and the permittivity, and pydefect 0.10.1 for the correction", "known_error": "Seven anion vacancies' levels were 0.6 eV from measured ones on average; formation energies were 0.5 eV off for Schottky and Frenkel pairs, nearly all in halides, and a like calculation of neutral oxygen vacancies was 0.8 eV off; those tests had no larger supercell."}, "notes": ["An element's sites are numbered in the order in which the structure lists them.", "The remaining notes are on the crystal's structure and ground state.", "The ground state's two gaps alone don't show whether spin–orbit coupling has inverted the bands.", "Without spin–orbit coupling, the gap in r²SCAN+rVV10 of a compound of Pb, Bi or Po can be far wider than the real one, as it is in PbTe and Bi₂Te₃.", "With spin–orbit coupling a gap in r²SCAN+rVV10 is usually too narrow, unless the bands are inverted, so it needn't be nearer the real one than the gap without."], "caution": "Some of these results are doubtful; see the notes after them.", "structure": {"cell": {"a": 7.521, "b": 4.338, "c": 10.715, "beta": 103.49}, "sites": [["Bi", "2m", 0.3964, 0, 0.1946], ["Sb", "2n", 0.1015, 0.5, 0.8087], ["Te", "1a", 0, 0, 0], ["Te", "1e", 0.5, 0.5, 0], ["Te", "2m", 0.207, 0, 0.6467], ["Te", "2n", 0.2762, 0.5, 0.3593]], "relaxed_in": "r²SCAN+rVV10", "starting_structure": "an ordered model of a disordered alloy, made by putting other elements into a structure from the Materials Project or the Crystallography Open Database and relaxing it with the learned potential PET-OMat"}, "values": {"host_band_gap_eV": 0.63, "stable_charges": [2, 0], "further_charges_may_be_stable": true, "transition_levels": [{"charges": "+2/0", "above_valence_band_eV": 0.22, "below_conduction_band_eV": 0.41}], "formation_energy_with_fermi_level_at_valence_band_top_eV": {"+2": 1.0, "0": 1.45}, "formation_energy_with_fermi_level_in_mid_gap_eV": 1.45, "growth_for_these_energies": {"favours_the_defect": "most", "chemical_potentials_from_elements_at_0_K_eV": {"Te": -0.22}, "in_equilibrium_with": ["elemental Sb", "solid Bi₂Te₃ from the Materials Project"]}, "opposite_growth": {"chemical_potentials_from_elements_at_0_K_eV": {"Te": 0.0}, "in_equilibrium_with": ["elemental Te"], "adds_to_formation_energy_eV": 0.22}}, "ground_state": {"method": "r²SCAN+rVV10", "program": "our DFT code", "energy_above_hull_meV_per_atom": 0, "magnetic_order": "none"}, "notes_on_the_results": {"notes": ["Charges from +2 to 0 were calculated, in a supercell of 50 atoms whose images lie 11.5 Å apart. There, at one mean-value k-point, away from Γ, VASP relaxed 21 defect structures with PBEsol, and then, with r²SCAN+rVV10, the best at each charge that the defect held. A relaxation stops, often at its first step in the second functional, once it is predicted to gain under 4 meV more in the first or 8 meV in the second, and that gain is counted. One that runs out of steps may have up to 50 meV left. The size correction (after Kumagai and Oba) uses a static permittivity of 23 to 154 by axis, from our DFT code's perturbation theory with r²SCAN. That functional gives this crystal a direct gap of only 0.49 eV, so the permittivity is a rough one, from a coarse k-mesh that avoids the points of high symmetry. Each of three sites of Te had its own search through the charges. The numbers here are for the site Te4, on which the defect costs least in r²SCAN+rVV10, to within 0.1 eV, in mid-gap. Of the four sites that Te has, only three were calculated.", "Aligned by the mean electrostatic potential, HSE06's valence-band top lies 0.14 eV below r²SCAN+rVV10's, and its conduction-band bottom 0.04 eV above r²SCAN+rVV10's, whose gap is 0.46 eV with the supercell's settings. These values leave out spin–orbit coupling, which narrows the ground state's gap by 0.37 eV. Unless it is said below, a deep level stays put while those edges move, so its depth changes by that edge's shift.", "With r²SCAN+rVV10, VASP also relaxed the states that are stable or nearly so in a larger supercell, of 100 atoms whose images lie 15.1 Å apart, and corrected them likewise. That changed their energies by +0.20 eV at +2 and −0.02 eV at 0. The results include those changes, while the structures and any other state's energy are the first cell's. Counting from the valence-band top, the first cell alone gave (+2/0) unsettled at 0.33 eV.", "The level (+2/0) is where those two charges cross, but the charge +1 may be stable between them, since not every starting structure settled in the search for a distortion that traps its electron. The charge of 0 may not be stable at all, since the state at a charge of +1 may lie lower.", "At a charge of +2, its nearest Sb (at first 2.99 Å away) moves about 0.25 Å outwards, and its 2 nearest Bi (at first 3.06 Å away) move about 0.2 Å outwards. At a charge of 0, its nearest Sb (at first 2.99 Å away) moves about 0.2 Å inwards, and its 2 nearest Bi (at first 3.06 Å away) move about 0.1 Å inwards.", "No run was made at a negative charge, since the search stops where PBEsol shows no level of the defect's own for more electrons, so such a state isn't ruled out. Not every starting structure settled in the search for a distortion that traps an electron at a charge of +2, so a lower state at a charge of +1 may have been missed.", "The levels on the other sites are only for information, and are from r²SCAN+rVV10's energies in the first supercell, counted from HSE06's valence-band top. On Te1 it costs 0.03 eV less in mid-gap, and has (+2/0) at 0.42 eV. On Te2 it costs 0.13 eV more in mid-gap, and has (+2/0) at 0.45 eV.", "These further numbers aren't settled. With a calculated band mass of 0.17 free-electron masses, a hydrogen-like model would bind the electron at a charge of +1 by under 0.01 eV.", "A separate search, for the crystal's doping limits, found this defect lower in the first supercell, with a formation energy at the valence-band top of 2.57 eV at a charge of −2, though perhaps on another site. So a stable charge or a level may be missing or wrong here."]}, "run_times": {"this_property": ["Our DFT code, r²SCAN single point, 2 runs (10 atoms): 9 s (30 k-points) and 19 s (120 k-points) on 4 vCPUs (AMD EPYC).", "Our DFT code, r²SCAN single point with band energies (10 atoms, 72 k-points, bands at 124 k-points): 15 s on 16 vCPUs (AMD EPYC).", "Our DFT code, r²SCAN single point with band energies, 3 runs (10 atoms): from 14 s (70 k-points, bands at 4 k-points) to 20 s (72 k-points, bands at 33 k-points) on 4 vCPUs (AMD EPYC), summing to 49 s.", "Our DFT code, HSE06 single point with band energies (10 atoms, 50 k-points, bands at 7 k-points): 4.8 min on 16 vCPUs (AMD EPYC).", "Our DFT code, r²SCAN DFPT permittivity and Born charges with their ground state (10 atoms, 30 k-points): 2.0 min on 16 vCPUs (AMD EPYC).", "Our DFT code, r²SCAN DFPT Γ-point phonons with their ground state (10 atoms, 30 k-points): 6.3 min on 16 vCPUs (AMD EPYC).", "pydefect, finite-size charge corrections, 16 runs: 2 to 3 s each on 4 vCPUs, summing to 33 s.", "Its runs, timed or not, include those on the perfect crystal, and any on an element, but not those behind its hull of competing phases."]}}